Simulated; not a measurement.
{"material": "amorphous Si₆₉B₃₁ oxynitride with 34% N", "nominal_atomic_percent": {"B": 12.03, "N": 20.81, "O": 40.39, "Si": 26.78}, "how_its_cells_were_made": "The learned potential PET-MAD-S 1.6 cooled 6 melts of about 100 atoms (starting temperature 4200 to 4500 K) at 110 to 120 K/ps, with its pressure corrected to DFT's, to 45% of their starting temperature, and then to 300 K in a few ps. VASP, in r²SCAN+rVV10 without spin, then relaxed each glass's atoms and volume at 0 K. Springs kept the hot anions from pairing. So fast a quench leaves more disorder than a real glass has, and the composition may really crystallise or unmix.", "caution": "Some of these results are doubtful; see the notes after them.", "cell": "Number 2 of 6. One cell's values scatter about the glass's.", "atoms_in_the_cell": {"B": 12, "N": 22, "O": 41, "Si": 28}, "structure": {"method": "A learned potential's quench, last relaxed in r²SCAN+rVV10 by our DFT code.", "cubic_cell_side_angstrom": 11.109, "positions_angstrom": {"B": [[2.19, 10.9, 6.27], [7.47, 0.21, 6.41], [9.44, 10.29, 5.07], [5.86, 7.77, 2.53], [4.91, 9.45, 1.83], [7.98, 4.06, 6.24], [6.34, 5.72, 6.38], [11.05, 9.26, 8.44], [3.5, 9.67, 5.93], [7.73, 11.06, 2.18], [0.59, 9.36, 5.15], [2.05, 1.2, 9.63]], "N": [[2.13, 6.28, 9.87], [0.69, 8.48, 9.11], [6.1, 3.53, 9.47], [10.2, 8.17, 2.57], [4.59, 10.86, 1.57], [8.67, 0.3, 5.51], [4.03, 4.46, 10.92], [8.34, 10.09, 1.47], [7.05, 0.88, 2.77], [4.51, 8.47, 2.89], [1.98, 9.46, 5.72], [3.6, 11.05, 6.28], [7.22, 5.05, 5.51], [5.99, 8.63, 1.28], [4.35, 2.44, 7.36], [5.93, 5.11, 7.6], [7.77, 10.94, 7.79], [0.22, 7.98, 5.09], [3.31, 4.56, 8.05], [5.19, 2.02, 0.71], [6.67, 6.85, 3.13], [8.65, 8.09, 0.03]], "O": [[1.22, 0.66, 6.48], [10.33, 6.32, 9.75], [1.92, 2.17, 8.69], [6.21, 0.64, 6.09], [9.49, 0.35, 9.88], [1.79, 8.38, 2.57], [9.81, 1.6, 7.5], [2.44, 3.81, 3.07], [8.73, 3.0, 1.08], [9.08, 6.47, 4.45], [2.02, 1.51, 4.12], [1.95, 6.71, 6.99], [0.67, 5.95, 2.85], [1.8, 3.16, 6.24], [10.74, 1.29, 0.95], [1.45, 4.63, 0.72], [6.53, 4.37, 0.89], [10.75, 2.14, 5.04], [7.77, 5.87, 9.59], [10.8, 9.88, 0.51], [11.04, 3.48, 2.48], [8.88, 9.08, 4.81], [0.94, 0.47, 9.97], [0.47, 7.37, 0.54], [6.84, 10.07, 10.24], [3.24, 0.84, 10.2], [4.51, 1.96, 3.32], [5.21, 0.06, 8.43], [6.01, 7.01, 6.15], [8.97, 5.52, 0.77], [8.42, 2.96, 5.57], [3.1, 6.4, 1.61], [8.07, 4.52, 3.07], [6.2, 8.76, 8.08], [4.15, 7.18, 8.25], [10.85, 10.4, 4.89], [4.31, 8.68, 6.13], [2.59, 1.62, 1.52], [10.35, 10.12, 7.77], [2.79, 6.96, 4.42], [8.27, 4.12, 7.61]], "Si": [[2.94, 2.24, 2.99], [6.49, 10.23, 8.69], [0.56, 7.42, 2.13], [5.18, 7.86, 7.23], [3.15, 7.51, 2.85], [9.62, 8.98, 1.2], [1.79, 7.48, 5.59], [5.4, 3.6, 11.09], [1.21, 4.53, 2.3], [0.64, 7.1, 10.05], [2.83, 5.45, 0.2], [8.93, 6.48, 10.56], [7.62, 5.82, 3.98], [3.83, 0.97, 0.59], [4.87, 0.85, 7.05], [7.98, 4.46, 1.48], [5.51, 1.19, 2.21], [4.92, 3.9, 8.2], [2.86, 6.17, 8.31], [9.35, 0.25, 8.27], [1.18, 1.92, 5.42], [9.44, 1.79, 5.91], [7.16, 4.66, 8.69], [2.73, 3.05, 7.57], [10.78, 0.17, 10.86], [10.17, 2.62, 1.51], [9.8, 7.85, 4.22], [7.3, 9.13, 0.37]]}}, "density": {"method": "The volume that VASP's r²SCAN+rVV10 gave after the learned potential's quench.", "known_error": "It was 4% from the measured density (root mean square) in 45 oxide glasses and dense films.", "g_per_cm3": 2.28}, "thermal_conductivity": {"method": "Calculated by the harmonic theory of Allen and Feldman, in r²SCAN+rVV10 without spin, by our plane-wave PAW DFT code. That relaxed the cell's atoms again at its volume, to 0.003 eV/Å, and found its force constants by perturbation theory, at 500 eV and Γ. They were interpolated to 4×4×4 wavevectors, with the long-ranged forces of the Born charges. A mode's diffusivity sums its couplings to the others by the heat flux, and we gave that sum's delta function a Gaussian's standard deviation of 1.7 meV, which is four spacings of the lower half of the modes. The modes have Bose–Einstein statistics, and the structure is frozen at every temperature. Anharmonicity, the long free paths of sound waves, any electrons' heat and a film's interfaces are left out.", "known_error": "It usually reads low, and it failed its check on films. For about 55 bulk oxide glasses at room temperature, it gave a median 0.8 of the measured value, and 0.65 to 1.1 for eight in ten. About a quarter of those were measured as diffusivities, which we multiplied by our own heat capacities. For 19 oxide and nitride films the median was 0.8 too, but that range was 0.5 to 1.6, and it predicted the changes between one laboratory's films no better than assuming none. In–Zn and In–Ga–Zn oxides read 0.45 to 0.75, and no oxide of Hf or Zr could be checked. Other temperatures are nearly unchecked, and the cold values can be much lower still, as Si₃N₄'s was at 100 K.", "at_300_k_w_per_m_k": 0.933, "along_x_y_and_z_at_300_k_w_per_m_k": [1.05, 0.953, 0.801], "by_temperature_w_per_m_k": {"100 K": 0.421, "150 K": 0.611, "200 K": 0.751, "250 K": 0.854, "300 K": 0.933, "400 K": 1.04, "500 K": 1.11, "600 K": 1.16}}, "dielectric_response": {"method": "Perturbation theory in r²SCAN+rVV10 by our DFT code, on a shifted 2×2×2 mesh, with the ions' part from the harmonic modes at Γ. One soft mode can dominate that part in a cell.", "known_error": "These weren't themselves checked against measurements. In 356 oxide cells both constants were a median 2% above those of a method in VASP, whose static constant erred by about 25% against measured oxides. That one was 1.6 to 1.8 times too high for five of nine films with much La or Zr, and only 0.4 to 0.6 of the four highest measured constants, those of Nb₂O₅, SrTa₂O₆, LaLuO₃ and a bismuth borate.", "electronic_dielectric_constant": 2.62, "static_dielectric_constant": 4.87, "mean_born_charges_e": {"B": 1.97, "N": -2.04, "O": -1.71, "Si": 3.26}}, "notes_on_the_results": {"caution": ["In this cell, as last relaxed in r²SCAN+rVV10 by our DFT code, boron has only two neighbours within 2 Å at 2 of 12 sites. The learned potential's fast quench often leaves such atoms, which a real glass needn't have. In r²SCAN+rVV10, cells with them typically have a harmonic mode at 1,800 to 2,100 cm⁻¹, which cells without them lack."]}, "run_times": ["r²SCAN+rVV10 relaxation, perturbation theory with a field and Allen–Feldman sums in our DFT code (103 atoms): 447 s on 16 vCPUs (AMD EPYC)."]}